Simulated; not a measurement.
{"formula": "K6YbI8", "space_group": "Fm-3m", "property": "electric field gradients and quadrupole couplings", "method": {"name": "r²SCAN+rVV10", "program": "dft", "known_error": "In our tests on 74 crystals, 83 quadrupole couplings of various elements lay typically 10% from the measured ones, and within 25% four times in five, though small ones can be far off."}, "notes": ["The gradients are for atoms at rest. Vzz is the tensor's principal value of largest size. A coupling is the size of eQVzz/h, for the isotope's tabulated quadrupole moment Q (Stone, IAEA, INDC(NDS)-0833, 2021). A site's number counts its element's sites in the structure's order.", "Spin–orbit coupling is left out, which can move the gradients at and beside Yb and I. In our tests it moved some heavy elements' by next to nothing, and Bi's in Bi₂Se₃ by over half.", "The remaining notes are on the crystal's structure and ground state.", "r²SCAN binds trivalent Yb too weakly, by about 0.6 eV for each Yb atom beyond its usual error, and divalent YbCl₂ by 0.4, in our tests against measurement.", "r²SCAN puts ytterbium's filled 4f states too high, so the real gap may be much wider than r²SCAN's.", "With spin–orbit coupling a gap in r²SCAN+rVV10 is usually too narrow, so it needn't be nearer the real one than the gap without."], "values": {"sites": {"K": {"Vzz_1e21_V_per_m2": 0.5, "asymmetry": 0.59, "isotope": "39K", "quadrupole_coupling_size_MHz": 0.73, "highest_NQR_line_MHz": 0.386}, "Yb": {"Vzz_1e21_V_per_m2": 0.0}, "I1": {"Vzz_1e21_V_per_m2": 0.0}, "I2": {"Vzz_1e21_V_per_m2": 4.9, "asymmetry": 0.0, "Vzz_axis": "along ⟨100⟩ (towards a neighbouring Yb)", "isotope": "127I", "quadrupole_coupling_size_MHz": 81.5, "highest_NQR_line_MHz": 24.5}}}, "structure": {"cell": {"a": 13.906}, "sites": [["K", "24d", 0, 0.25, 0.25], ["Yb", "4a", 0, 0, 0], ["I", "8c", 0.25, 0.25, 0.25], ["I", "24e", 0.2266, 0, 0]], "relaxed_in": "r²SCAN+rVV10", "starting_structure": "a guess, made by putting other elements into another crystal's structure, and relaxing or resizing it with learned potentials"}, "ground_state": {"method": "r²SCAN+rVV10", "program": "dft", "energy_above_hull_meV_per_atom": 11, "magnetic_order": "none"}, "notes_on_the_results": {"notes": ["By Löwdin's projections, I2's p orbital along the axis of Vzz holds 1.85 electrons, and the two across it 1.88 each on average. These counts move charge from anions to cations, so they compare only between sites with like neighbours, and to about 0.03 electron. In our tests an imbalance of under 0.2 electron followed the gradient poorly."]}, "run_times": {"this_property": ["r²SCAN+rVV10 single point with electric field gradients (15 atoms, 4×4×4 k-mesh): 47 s on 4 vCPUs (Intel Xeon).", "r²SCAN+rVV10 single point (15 atoms, 4×4×4 k-mesh): 60 s on 4 vCPUs (Intel Xeon).", "Together these used 7.1 vCPU-minutes."]}}